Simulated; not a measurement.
{"formula": "KBaRhH6", "space_group": "F-43m", "property": "band gap under pressure", "method": {"name": "r²SCAN, from cells of slightly less and more volume with the shape and atoms relaxed, at 0 K", "program": "dft", "known_error": "In our tests of r²SCAN on nine mostly stiff crystals without moments, the gap's dE/d ln V was on average 1.0 eV from the measured one and its dE/dP 7 meV per GPa, though a soft crystal's error per GPa can be many times that."}, "notes": ["The remaining notes are on the crystal's structure and ground state.", "The gap in r²SCAN is typically 20 to 30% too narrow, by our tests."], "caution": "Some of these results are doubtful; see the notes after them.", "structure": {"cell": {"a": 8.007}, "sites": [["K", "4a", 0, 0, 0], ["Ba", "4b", 0.5, 0.5, 0.5], ["Rh", "4c", 0.25, 0.25, 0.25], ["H", "24g", 0.0421, 0.25, 0.25]], "relaxed_in": "r²SCAN", "starting_structure": "a calculated one, made by putting other elements into a structure from the Materials Project or the Crystallography Open Database and relaxing it with the learned potential PET-OMat"}, "values": {"gap_slope_with_pressure_meV_per_GPa": 16.0, "gap_slope_with_log_volume_eV": -0.52, "least_direct_gap_slope_with_log_volume_eV": -0.83, "hydrostatic_bulk_modulus_GPa": 32.5}, "ground_state": {"method": "r²SCAN", "program": "dft", "energy_above_hull_meV_per_atom": 0, "band_gap_eV": 3.23, "magnetic_order": "none"}, "notes_on_the_results": {"notes": ["With 2% less and more volume (steps of 0.02 in ln V), and the shape and atoms relaxed, the pressure changes by +0.67 and −0.63 GPa, which is a bulk modulus of 32.5 GPa.", "The r²SCAN gap changes by +10 meV when squeezed and by −11 meV when stretched, so dE/d ln V is −0.52 eV and dE/dP is 16.0 meV per GPa.", "The least direct gap changes by +16 meV when squeezed and by −17 meV when stretched, so its dE/d ln V is −0.83 eV and its dE/dP is 25.6 meV per GPa.", "A slope of under 1 eV in the volume is within the method's error, so even its sign is unsure."]}, "run_times": {"this_property": ["r²SCAN relaxation in a fixed cell, 3 runs (9 atoms, 7×7×7 k-mesh): from 8 s (1 step) to 12 s (3 steps) on 4 vCPUs (Intel Xeon), summing to 32 s.", "r²SCAN single point with band energies, 3 runs (9 atoms, 4×4×4 k-mesh, bands at 23 k-points): 8 s each on 4 vCPUs (Intel Xeon), summing to 24 s.", "Together these used 3.7 vCPU-minutes."]}}